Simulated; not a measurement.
{"formula": "ScTi2N3", "space_group": "Immm", "property": "band gap", "method": {"name": "HSE06, without phonons or spin–orbit coupling", "program": "dft", "known_error": "In our tests HSE06 closed several narrow gaps, of up to 0.3 eV, and an optical one of 0.75 eV. A zero can also be false where the real crystal has a lower symmetry."}, "notes": ["The calculation keeps the crystal's symmetry, so it could miss a gap that needs orbitals or charges to order, or atoms to pair."], "structure": {"cell": {"a": 3.044, "b": 4.321, "c": 9.139}, "sites": [["Sc", "2a", 0, 0, 0], ["Ti", "4i", 0, 0, 0.3344], ["N", "2d", 0.5, 0, 0.5], ["N", "4j", 0.5, 0, 0.1728]], "relaxed_in": "r²SCAN", "starting_structure": "a calculated one from the Alexandria database"}, "values": {"band_gap_eV": 0.0}, "ground_state": {"method": "r²SCAN", "program": "dft", "energy_above_hull_meV_per_atom": 18, "band_gap_eV": 0.0, "magnetic_order": "none"}, "run_times": {"this_property": ["HSE06 single point with band energies (6 atoms, 243 k-points, bands at 5 k-points): 47 s on 16 vCPUs (AMD EPYC).", "HSE06 single point (6 atoms, 243 k-points): 11 s on 16 vCPUs (AMD EPYC).", "Together these used 15 vCPU-minutes."]}}